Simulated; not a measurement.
{"formula": "La2(SeO3)3", "space_group": "Pnma", "property": "point defect", "of": {"defect": "F on O's site", "site": ["O", "4c", 0.1565, 0.25, 0.0682]}, "method": {"name": "HSE06 supercell at one k-point, with the atoms held where r²SCAN left them after a search in PBEsol, and corrected for its size", "program": "VASP 6.6.1, with our DFT code for the band gap and the permittivities, and pydefect 0.10.1 for the correction"}, "notes": ["Only the nearest neighbours are listed, so longer bonds may be left out.", "The remaining notes are on the crystal's structure and ground state.", "The gap in r²SCAN is typically 20 to 30% too narrow, by our tests."], "caution": "Some of these results are doubtful; see the notes after them.", "structure": {"cell": {"a": 8.476, "b": 14.327, "c": 7.1}, "sites": [["La", "8d", 0.1987, 0.0639, 0.1813], ["Se", "4c", 0.4572, 0.25, 0.408], ["Se", "8d", 0.0478, 0.1245, 0.68], ["O", "4c", 0.1565, 0.25, 0.0682], ["O", "8d", 0.0572, 0.6557, 0.7618], ["O", "8d", 0.0745, 0.0403, 0.8508], ["O", "8d", 0.1149, 0.575, 0.413], ["O", "8d", 0.2004, 0.0974, 0.534]], "relaxed_in": "r²SCAN", "starting_structure": "a measured one from the Crystallography Open Database"}, "values": {"host_band_gap_eV": 5.05, "stable_charges": [1, 0, -1], "transition_levels": [{"charges": "+1/0", "above_valence_band_eV": 2.19, "below_conduction_band_eV": 2.87}, {"charges": "0/-1", "above_valence_band_eV": 2.56, "below_conduction_band_eV": 2.5}]}, "ground_state": {"method": "r²SCAN", "program": "our DFT code", "energy_above_hull_meV_per_atom": 0, "magnetic_order": "none"}, "notes_on_the_results": {"notes": ["Charges from +1 to −1 were calculated, in a supercell of 112 atoms whose images lie 11.1 Å apart. There, at one mean-value k-point, away from Γ, VASP relaxed twelve defect structures with PBEsol, and then, with r²SCAN, the best at each charge that the defect held. A relaxation stops, often at its first step in the second functional, once it is predicted to gain under 4 meV more in the first or 8 meV in the second, and that gain is counted. One that runs out of steps may have up to 50 meV left. The size correction (after Kumagai and Oba) uses a static permittivity of 11.0 to 12.3 by axis. Of three sites it is on the one that is lowest at a charge of +1, by 0.16 and 0.26 eV in PBEsol. Its other charges were started only there, and on another site its levels may differ. Of the five sites that O has, only three were calculated.", "VASP then ran HSE06 on three of the defect's structures and on the perfect cell, with the atoms held. Those are the states that were stable in r²SCAN or might become so, and the hybrid hasn't tested any other charge. The valence-band top is the perfect cell's highest level, moved by r²SCAN's step from its k-point to the true top, and the gap of 5.1 eV is HSE06's by our DFT code.", "As the Fermi level rises through the gap, the defect's charge goes from +1 to 0, then −1. (+1/0) lies 2.19 eV above the valence-band top and 2.87 eV below the conduction-band bottom. (0/−1) lies 2.56 eV above the valence-band top and 2.50 eV below the conduction-band bottom.", "Counting from the valence-band top, the study from r²SCAN's energies, in the same gap, has (+1/0) at 2.04 eV; (0/−1) at 2.50 eV.", "At a charge of +1, it has 1 Se at 1.87 Å, where O had 1 Se at 1.70 Å, and lies 0.3 Å off the site. At a charge of 0, with one unpaired electron and 59% of the atoms' spin on one Se, it has 2 La at 2.52 Å, 1 Se at 2.70 Å and 4 O at 2.72 to 2.82 Å, where O had 1 Se at 1.70 Å and 2 O at 2.56 Å, and lies 0.4 Å off the site. At a charge of −1, it has 2 La at 2.44 Å, 4 O at 2.73 to 2.76 Å and 1 Se at 2.90 Å, where O had 1 Se at 1.70 Å and 2 O at 2.56 Å, and lies 0.6 Å off the site, and one Se atom has moved 0.8 Å away from the defect's site.", "Much of the conduction-band bottom lies on La, whose 4f levels r²SCAN misplaces, so the defect's levels are less sure than usual.", "HSE06 often makes so wide a gap too narrow, by a few tenths of an eV or, in the widest, by over 2 eV, so levels may lie further from one edge or both than is given, and one just inside the true gap may be missed.", "The remaining notes are on the crystal's structure and ground state.", "Learned potentials relaxed some other structures of this formula and put them higher, and DFT didn't calculate them, so one may still be lower."], "on_the_method": {"known_error": "Twenty donors' levels were 0.13 eV from measured ones on average, but the eight deeper than 0.1 eV were 0.3 off and the worst 1.2."}}, "run_times": {"this_property": ["Our DFT code, r²SCAN single point (56 atoms, 12 k-points): 23 s on 4 vCPUs (AMD EPYC).", "Our DFT code, HSE06 single point with band energies (56 atoms, 8 k-points, bands at 1 k-point): 6.2 min on 32 vCPUs (AMD EPYC).", "Our DFT code, r²SCAN single point with band energies (56 atoms, 24 k-points, bands at 4 k-points): 18 s on 16 vCPUs (AMD EPYC).", "Our DFT code, r²SCAN DFPT Γ-point phonons, permittivity and Born charges with their ground state (56 atoms, 12 k-points, further k-points of its own for the field's response): 3.9 min on 16 vCPUs (AMD EPYC).", "pydefect, finite-size charge corrections, 13 runs: 2 to 3 s each on 4 vCPUs, summing to 29 s.", "Its runs, timed or not, include those on the perfect crystal, and the semilocal search for the defect's structures."]}}